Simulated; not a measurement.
{"formula": "V2CoIr2CuAl2", "space_group": "P-4m2", "property": "optical response and colour of a metal", "method": {"name": "r²SCAN", "program": "dft", "known_error": "In our tests on 21 metals, its reflectance near 633 nm missed the measured one by 4 percentage points in the median, but by 19 to 28 in copper, TiN and AuAl₂, and in an earlier test by 38 in VN."}, "notes": ["The spectrum is that of independent particles, without local fields or spin–orbit coupling. The free electrons' damping isn't calculated, but taken as 0.1 eV. The transitions between bands are smeared by 0.1 eV, and their lifetimes, which would smooth peaks and dips, are left out.", "A reflectance is a flat surface's at normal incidence, and the colour is that of its mirror reflection in daylight. They and ε are means over polarisations. The film is free-standing and has that mean ε, and the sunlight is AM1.5G. The sphere is far smaller than the wavelength, and a value for a range is a mean over photon energy. The dip is the lowest clear local minimum from 390 to 750 nm, and its place is only rough.", "These are the figures of the magnetic order that is given, and can change much with that order. The plasma energy and colour can be far off if the moments are false.", "The lowest plasmon is taken as the first energy at which ε₁ rises through zero with an ε₂ under 2, or under 5 if that zero is sharp. The strongest peak of energy loss can lie far higher. Over 8 eV ε₁ often grazes zero, so the plasmon can be many eV wide, and another zero could have counted. Its energy hasn't been tested against measurement.", "The remaining notes are on the crystal's structure and ground state.", "r²SCAN puts the magnetic metals Cr, Fe and Co too low in energy beside many of their compounds, so one that has been made can seem unstable, most of all where that element is among its competing phases.", "r²SCAN can give a metal moments that are too large, or that the real one lacks, and can choose the wrong order."], "structure": {"cell": {"a": 4.198, "c": 5.951}, "sites": [["V", "2g", 0, 0.5, 0.2459], ["Co", "1a", 0, 0, 0], ["Ir", "1b", 0.5, 0.5, 0], ["Ir", "1d", 0, 0, 0.5], ["Cu", "1c", 0.5, 0.5, 0.5], ["Al", "2g", 0, 0.5, 0.7498]], "relaxed_in": "r²SCAN", "starting_structure": "a calculated one from the Open Quantum Materials Database"}, "values": {"unscreened_plasma_energy_of_free_electrons_eV": 1.99, "least_unscreened_plasma_energy_over_polarisations_eV": 1.82, "polarisation_of_plasmon_and_onset": "across c", "lowest_plasmon_eV": 19.36, "interband_onset_eV": null, "reflectance_percent": {"450 nm": 53, "550 nm": 47, "633 nm": 44, "650 nm": 43}, "permittivity_at_633_nm": {"ε1": 11, "ε2": 15}, "dip_in_reflectance": {"wavelength_nm": 660, "reflectance_percent": 43}, "interband_ε2": {"0.5 eV": 13, "0.75 eV": 27, "1 eV": 39, "1.25 eV": 41, "1.5 eV": 28, "2 eV": 15, "3 eV": 22, "5 eV": 9.6}, "colour_CIELAB": {"L*": 74, "a*": 0, "b*": -6, "C*": 6}, "sunlight_absorbed_by_an_opaque_piece_percent": 47, "daylight_through_a_10_nm_film_percent": 23, "width_of_hyperbolic_range_eV": 0.0, "absorption_of_a_small_sphere_in_water_um2_per_um3": {"400 to 700 nm": 8.9, "700 to 1350 nm": 4.3}, "mean_interband_ε2_from_800_to_2500_nm": 33}, "ground_state": {"method": "r²SCAN", "program": "dft", "energy_above_hull_meV_per_atom": 55, "magnetic_order": "ferromagnetic"}, "notes_on_the_results": {"notes": ["The free electrons' plasma energy is 1.99 eV (2.1 across c and 1.8 along c). The plasmon is given for light polarised across c, where the crystal conducts best. That polarisation's ε₁ first rises through zero at 0.30 eV, but with an ε₂ of 18 that is too damped to count as a plasmon. The lowest zero that is sharp, or has little loss, is the plasmon at 19.36 eV.", "Up to 8 eV, the mean ε₂ of the transitions between bands has local peaks of 40 at 1.2 eV and 25 at 2.7 eV. For light polarised across c, the ε₂ of the transitions between bands is already over 1 at 0.3 eV, the lowest energy that is looked at, so no onset is given. A clear window, in which it stays under 1 just above the plasmon, is looked for only where the plasmon lies under 5 eV.", "Between 0.5 and 5 eV, a small sphere of it in water absorbs with its most prominent peak at 1.75 eV, where its cross-section for each volume is 8.7 μm² per μm³ and ε is 4.9 + 17i for the polarisation that absorbs most. By 5 eV that cross-section has risen further, to 50. The sphere's plasmon needs ε₁ near −3.5 and a small ε₂.", "From 5.71 eV to 5.91 eV, ε₁ is negative for one polarisation and positive for another, and that is the widest of several such stretches. But to count as hyperbolic it has to be larger in size than ε₂ in both, and no such range is 0.05 eV wide. Within that stretch it comes nearest at 5.84 eV, where ε is −0.37 + 9.5i across c and 0.41 + 9.8i along c."]}, "run_times": {"this_property": ["r²SCAN single point with independent-particle optics (8 atoms, 1,152 k-points, 288-point k-mesh for the optics, 113 bands, k·p interpolation between the k-points, spin-polarised): 5.5 min on 4 vCPUs (Intel Xeon)."]}}